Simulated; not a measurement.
{"formula": "KZnInBr4", "space_group": "P2_1/m", "property": "spin–orbit splittings at the band edges", "method": {"name": "r²SCAN with spin–orbit coupling", "program": "dft", "known_error": "In our tests on 11 semiconductors with no atom heavier than tellurium, r²SCAN's split-off energies were typically 5% under the measured ones (in Carrier and Wei, arXiv:cond-mat/0403409), while its gaps are usually too narrow, and its spin splittings have had only one test against measurement (Sakano et al., arXiv:1205.3005)."}, "notes": ["The bands, and so the gap, were made self-consistent with spin–orbit coupling, with no atom moved.", "The crystal has an inversion, which with time reversal keeps every level twofold, so no band's spins are split.", "Coordinates of k are in the reciprocal axes of the conventional cell.", "The remaining notes are on the crystal's structure and ground state.", "The gap of a halide in r²SCAN+rVV10 is typically 25 to 35% too narrow, by our tests."], "values": {"r²SCAN_gap_without_the_coupling_eV": 3.54, "r²SCAN_gap_with_the_coupling_eV": 3.51, "valence_top_at": "near k = (0, 0.44, 0.5)", "conduction_bottom_at": "zone-boundary point k = (0, 0, 0.5)", "valence_spin_splitting_meV": 0, "valence_spin_splitting_coefficient_α_eV_Å": 0, "conduction_spin_splitting_meV": 0, "conduction_spin_splitting_coefficient_α_eV_Å": 0}, "structure": {"cell": {"a": 7.052, "b": 7.293, "c": 9.136, "beta": 109.16}, "sites": [["K", "2e", 0.2091, 0.25, 0.0432], ["Zn", "2e", 0.7888, 0.25, 0.2118], ["In", "2e", 0.2747, 0.25, 0.5735], ["Br", "2e", 0.5777, 0.25, 0.3684], ["Br", "2e", 0.617, 0.25, 0.9371], ["Br", "4f", -0.0188, 0.0059, 0.7254]], "relaxed_in": "r²SCAN+rVV10", "starting_structure": "a calculated one from the Alexandria database"}, "ground_state": {"method": "r²SCAN+rVV10", "program": "dft", "energy_above_hull_meV_per_atom": 9, "magnetic_order": "none"}, "notes_on_the_results": {"notes": ["Without the coupling, neither edge is a threefold level that lies clear of the other bands, so no split-off energy is given."]}, "run_times": {"this_property": ["r²SCAN single point (14 atoms, 24 k-points): 13 s on 4 vCPUs (Intel Xeon).", "r²SCAN single point (14 atoms, 90 k-points): 9 s on 16 vCPUs (Intel Xeon).", "r²SCAN single point with band energies, 3 runs (14 atoms, 24 k-points): from 5 s (bands at 36 k-points) to 16 s (bands at 75 k-points) on 16 vCPUs (Intel Xeon), summing to 27 s.", "r²SCAN single point with band energies (14 atoms, 24 k-points, bands at 15 k-points): 18 s on 4 vCPUs (Intel Xeon).", "r²SCAN+SOC single point with band energies (14 atoms, 24 k-points, with a search for the band edges over many further k-points): 21 s on 16 vCPUs (Intel Xeon).", "Together these used 17 vCPU-minutes."]}}